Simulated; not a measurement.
{"formula": "KSrInTe3", "space_group": "Cmcm", "property": "relaxed structure and formation energy", "method": {"name": "r²SCAN+rVV10", "program": "dft"}, "notes": ["A learned potential took the relaxation's first steps, and DFT finished it. No distortion of lower symmetry was looked for, except any that an order of spins or orbitals brings, so the crystal may be unstable against one.", "The values with spin–orbit coupling rest on a further run, with no atom moved. All the others leave it out.", "The hull is built from a list of measured and predicted phases of these elements, in the same method. Most of those were relaxed by a learned potential and then loosely by DFT, which in a few left the potential's cell as it was.", "A label such as Te1 counts that element's sites, in the structure's order.", "The formation energy is relative to bcc K, fcc Sr (ferromagnetic in r²SCAN+rVV10, unlike the real metal; the moments lower that metal by about 8 meV per Sr atom), fcc In and trigonal Te.", "Our list of phases has no other structure of this formula, so none was compared.", "Without spin–orbit coupling, a narrow gap in r²SCAN+rVV10 of a compound of Sb, Te, Hg or Tl can be too wide as well as too narrow.", "With spin–orbit coupling a gap in r²SCAN+rVV10 is usually too narrow, so it needn't be nearer the real one than the gap without."], "values": {"formation_energy_eV_per_atom": -1.214, "energy_above_hull_meV_per_atom": 53, "cohesive_energy_eV_per_atom": 3.39, "band_gap_eV": 1.1, "gap_is_direct": true, "least_direct_gap_eV": 1.1, "density_g_per_cm3": 4.6, "volume_Å3_per_atom": 37.55, "magnetic_order": "none", "formation_energy_with_spin_orbit_eV_per_atom": -1.21, "band_gap_with_spin_orbit_eV": 0.99, "least_direct_gap_with_spin_orbit_eV": 0.99, "dimensions_of_bonding": 3, "is_polar": false, "nearest_neighbours_Å": {"In–Te": 2.75, "Sr–Te": 3.32, "K–Te": 3.58}, "neighbours": {"K": "6 Te (2 at 3.58 and 4 at 3.63 Å) [KTe₆ trigonal prism]", "Sr": "6 Te (4 at 3.32 and 2 at 3.36 Å) [SrTe₆ octahedron]", "In": "4 Te (2 at 2.75 and 2 at 2.92 Å) [InTe₄ tetrahedron, angles 104 to 112°]", "Te1": "2 In at 2.92 Å (104° apart), 2 Sr at 3.36 Å and 2 K at 3.58 Å", "Te2": "1 In at 2.75 Å, 2 Sr at 3.32 Å and 2 K at 3.63 Å"}, "shortest_distances_of_other_pairs_Å": {"K–In": 3.93, "Sr–In": 3.97}, "lowest_mixture_of_other_formulas": [{"formula": "KInTe2", "space_group": "I4/mcm", "share_of_atoms": 0.667, "formation_energy_eV_per_atom": -0.881, "structure_is_from": "the Materials Project"}, {"formula": "SrTe", "space_group": "Fm-3m", "share_of_atoms": 0.333, "formation_energy_eV_per_atom": -2.04, "structure_is_from": "the Materials Project"}], "energy_above_that_mixture_meV_per_atom": 53}, "structure": {"cell": {"a": 4.593, "b": 15.474, "c": 12.68}, "sites": [["K", "4c", 0, 0.2501, 0.25], ["Sr", "4a", 0, 0, 0], ["In", "4c", 0, 0.5439, 0.25], ["Te", "4c", 0, 0.9277, 0.25], ["Te", "8f", 0, 0.3564, 0.5706]], "relaxed_in": "r²SCAN+rVV10", "before_relaxation": {"source": "a calculated one from the Open Quantum Materials Database", "space_group": "Cmcm", "cell": {"a": 4.639, "b": 16.005, "c": 12.929}, "sites": [["K", "4c", 0, 0.2501, 0.25], ["Sr", "4a", 0, 0, 0], ["In", "4c", 0, 0.544, 0.25], ["Te", "4c", 0, 0.9303, 0.25], ["Te", "8f", 0, 0.36, 0.5712]]}}, "notes_on_the_results": {"notes": ["Through its 6 Te, Sr shares edges with 2 Sr and 4 In, and corners with 2 Sr (Sr–Te–Sr 141°). Through its 4 Te, In shares edges with 4 Sr, and corners with 2 In (In–Te–In 104°). That count leaves out K.", "No moments survive from a start with parallel spins.", "The band gap is direct, at Γ."], "on_the_method": {"known_error": "On compounds with a large volume per atom in our tests, it missed measured formation enthalpies by 0.06 eV per atom and volumes by 1.7% on average. Its competing phases and elements may have used any of our builds. Put on one zero, their energies agreed within 0.13 meV per atom in nine of ten, but about one magnetic run in fifty ended in another state."}}, "run_times": {"relaxation_and_ground_state": ["The learned potential PET-MAD, first guess at the structure, which DFT may not use (12 atoms): 9 s on 4 vCPUs (AMD EPYC).", "r²SCAN+rVV10 single point, 2 runs (12 atoms): 11 s (20 k-points) and 26 s (24 k-points, spin-polarised) on 4 vCPUs (Intel Xeon).", "r²SCAN+rVV10 relaxation, 2 runs (12 atoms): 12 s (96 k-points, 2 steps) and 20 s (24 k-points, 9 steps) on 16 vCPUs (Intel Xeon).", "r²SCAN+rVV10 single point with band energies (12 atoms, 24 k-points, bands at 44 k-points): 16 s on 16 vCPUs (Intel Xeon).", "r²SCAN+rVV10 single point with band energies (12 atoms, 24 k-points, bands at 4 k-points): 16 s on 4 vCPUs (Intel Xeon).", "r²SCAN+rVV10+SOC single point with band energies, 2 runs (12 atoms, 20 k-points): 24 s (bands at 8 k-points) and 34 s (with a search for the band edges over many further k-points) on 16 vCPUs (Intel Xeon).", "Together these used 32 vCPU-minutes."]}}